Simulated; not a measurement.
{"formula": "Y8CP3S3", "space_group": "R-3m", "property": "plasma frequency and Fermi velocity", "method": {"name": "r²SCAN", "program": "The DFT code and BoltzTraP2 26.3.1", "known_error": "In our tests on 28 metals, its plasma frequencies missed the measured ones by 13% in the median and were mostly too high, most of all in the magnets Fe and FeSn, at 1.7 and 2.6 times the measured."}, "notes": ["BoltzTraP2 interpolated the bands from 189 irreducible k-points. The sums over the Fermi surface are at 300 K, without spin–orbit coupling. The plasma frequency is Drude's, unscreened. All electrons are taken to have one mean free path λ, which isn't calculated. Correlations that make electrons heavier are left out."], "structure": {"cell": {"a": 7.849, "c": 19.219}, "sites": [["Y", "6c", 0, 0, 0.2473], ["Y", "18h", 0.1528, 0.8472, 0.0779], ["C", "3a", 0, 0, 0], ["P", "9d", 0.5, 0, 0.5], ["S", "9e", 0.5, 0, 0]], "relaxed_in": "r²SCAN", "starting_structure": "a calculated one from the Alexandria database"}, "values": {"plasma_frequency_eV": 3.29, "rms_fermi_velocity_1e5_m_per_s": 5.3, "resistivity_times_mean_free_path_1e-16_ohm_m2": 25.9, "lowest_plasma_frequency_eV": 3.29, "highest_plasma_frequency_eV": 3.3, "resistivity_times_mean_free_path_along_best_axis_1e-16_ohm_m2": 25.7, "resistivity_times_mean_free_path_along_worst_axis_1e-16_ohm_m2": 26.3}, "ground_state": {"method": "r²SCAN", "program": "dft", "energy_above_hull_meV_per_atom": 40, "magnetic_order": "none"}, "notes_on_the_results": {"notes": ["The plasma frequency is 3.30 eV in the ab plane and 3.29 along c, with a root mean square of 3.29. On their own k-mesh, these sums have 0.34 states per eV and atom at the Fermi level.", "The resistivity times λ is 25.7 × 10⁻¹⁶ Ω m² in the ab plane and 26.3 along c, with a harmonic mean of 25.9."]}, "run_times": {"this_property": ["r²SCAN single point with band energies, 5 runs (15 atoms, 5×5×5 k-mesh): from 11 s (bands at 32 k-points) to 28 s (bands at 320 k-points) on 16 vCPUs (AMD EPYC), summing to 85 s.", "BoltzTraP2, band interpolation and Boltzmann transport, 3 runs (15 atoms, 5 bands): from 3 s (189 irreducible k-points) to 4 s (77 irreducible k-points) on 4 vCPUs (AMD EPYC), summing to 11 s.", "Together these used 23 vCPU-minutes."]}}